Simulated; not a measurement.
{"formula": "Cu2InAlS4", "space_group": "I-42m", "property": "Bader charges", "method": {"name": "r²SCAN, with Bader's analysis of the density", "program": "our DFT code", "known_error": "In our tests on over 100 crystals, our DFT code's and VASP's mean charges of an element differed by 0.01 e in the median, and by about 0.3 e at most, in perchlorates, where our DFT code's match a calculation with all the electrons."}, "notes": ["A Bader charge is not an oxidation state: in a salt it's usually smaller, and in an alloy it also counts how the atoms share the space.", "Our own script averages the atoms' charges, and gives any maximum of the density on a bond between two like atoms of a non-metal or metalloid to those atoms.", "The remaining notes are on the crystal's structure and ground state.", "r²SCAN puts Cu's and Ag's filled d levels too high, so such a compound's gap is typically 0.6 to 1.1 eV too narrow, and can close."], "structure": {"cell": {"a": 5.416, "c": 10.736}, "sites": [["Cu", "4d", 0, 0.5, 0.25], ["In", "2a", 0, 0, 0], ["Al", "2b", 0, 0, 0.5], ["S", "8i", 0.2324, 0.2324, 0.3688]], "relaxed_in": "r²SCAN", "starting_structure": "a calculated one from the Alexandria database"}, "values": {"mean_charges_e": {"Cu": 0.52, "In": 1.34, "Al": 2.33, "S": -1.18}, "mean_basin_volumes_Å3": {"Cu": 13.9, "In": 18.3, "Al": 5.4, "S": 26.5}}, "ground_state": {"method": "r²SCAN", "program": "our DFT code", "energy_above_hull_meV_per_atom": 4, "magnetic_order": "none"}, "run_times": {"this_property": ["Our DFT code, r²SCAN single point with Bader charges (8 atoms, 245 k-points): 6 s on 4 vCPUs (AMD EPYC)."]}}